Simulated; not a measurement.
{"formula": "Mn4CuGaC2", "space_group": "P-6m2", "property": "orbital make-up of the electronic states", "method": {"name": "r²SCAN, with Löwdin's projections of the states", "program": "our DFT code", "known_error": "In our tests on 61 crystals, our DFT code and VASP agreed within 0.05 eV on a centre and 1 point on a share nine times in ten, but another choice of orbitals often changes a share by 10 to 60% of itself, and typically moves a centre by 0.1 eV, or by 0.3 for an early metal's d and 0.7 for a metal's p."}, "notes": ["Our DFT code projects the states on free atoms' orbitals, made orthogonal by Löwdin's method, and our own script averages over energy, so counts and shares are approximate.", "A shell's centre is the mean energy of the middle 80% of its filled states, over all its element's atoms, and its marks are the means around their 10% and 90% points. Its count includes its share of the bonds, so a formally empty shell has one too.", "Energies are from the Fermi level, and states are counted down to −12 eV, or −17 for Ga 4s, Ga 4p and C 2p. A shell may have gaps between its marks, so its centre is a mean and needn't be a level. Weight in a distant band can pull a mark far out, and the centre too.", "Densities of states are of both spins, and are converged to about 5%, except beside narrow peaks and in dips. Those at the Fermi level are averaged over about 0.1 eV, so beside a steep edge they take in its tail.", "The rest of the states lies in shells that aren't named, such as most elements' outer s, or in no orbital, as between the atoms. Most metals' empty p shells aren't projected on, so their neighbours' counts and shares take in part of that weight.", "The remaining notes are on the crystal's structure and ground state.", "r²SCAN can give a metal moments that are too large, or that the real one lacks, and can choose the wrong order."], "values": {"filled_shells": {"Mn 3d": {"electrons_per_atom": 5.6, "centre_eV": -2.89, "lower_mark_eV": -5.6, "upper_mark_eV": -1.0}, "Cu 3d": {"electrons_per_atom": 9.7, "centre_eV": -2.93, "lower_mark_eV": -3.9, "upper_mark_eV": -1.9}, "Ga 4s": {"electrons_per_atom": 1.2, "centre_eV": -6.87, "lower_mark_eV": -10.3, "upper_mark_eV": -2.9}, "Ga 4p": {"electrons_per_atom": 2.4, "centre_eV": -3.99, "lower_mark_eV": null, "upper_mark_eV": -1.1}, "C 2p": {"electrons_per_atom": 3.4, "centre_eV": -5.29, "lower_mark_eV": -7.1, "upper_mark_eV": -2.8}}, "states_at_the_fermi_level_per_eV_per_atom": 0.23, "mean_states_per_eV_per_atom_in_ranges_from_the_fermi_level": {"−1.5 to 0 eV": 0.52, "−0.3 to 0 eV": 0.25, "0 to 0.3 eV": 0.4, "0 to 1.5 eV": 0.53}, "shares_at_the_fermi_level_percent": {"Mn 3d": 71, "Cu 3d": 6, "Ga 4p": 5, "C 2p": 4, "the rest": 14}, "states_at_the_fermi_level_per_eV_per_atom_of_its_element": {"Mn 3d": 0.33, "Cu 3d": 0.1, "Ga 4s": 0.008, "Ga 4p": 0.1, "C 2p": 0.039}}, "structure": {"cell": {"a": 2.863, "c": 12.549}, "sites": [["Mn", "2g", 0, 0, 0.3352], ["Mn", "2h", "1/3", "2/3", 0.1621], ["Cu", "1a", 0, 0, 0], ["Ga", "1d", "1/3", "2/3", 0.5], ["C", "2i", "2/3", "1/3", 0.2491]], "relaxed_in": "r²SCAN", "starting_structure": "a calculated one from the Open Quantum Materials Database"}, "ground_state": {"method": "r²SCAN", "program": "our DFT code", "energy_above_hull_meV_per_atom": 58, "magnetic_order": "antiferromagnetic"}, "notes_on_the_results": {"notes": ["Part of Ga 4p lies far down, among the s bands, which pull its lower mark down to −8.8 eV, so that isn't given as a value.", "Within 1.5 eV of the Fermi level the density of states, per eV and atom and averaged over about 0.1 eV, is highest (1.04) at the lower end of that range. Within 1.5 eV of the Fermi level it is lowest (0.22) at −0.05 eV."]}, "run_times": {"this_property": ["Our DFT code, r²SCAN single point with density of states (16 atoms, 588 k-points, 2,028-point k-mesh for the density of states, spin-polarised): 88 s on 16 vCPUs (AMD EPYC)."]}}